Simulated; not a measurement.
{"formula": "CsClO3", "space_group": "R3m", "property": "effective masses", "method": {"name": "r²SCAN without spin–orbit coupling or phonons, as the bare bands' conductivity masses, averaged over each edge's carriers at 300 K", "program": "The DFT code and BoltzTraP2 26.3.1", "known_error": "We have no test on bands as narrow as its holes', whose masses depend strongly on the functional, and whose real carriers often hop as small polarons, while in our tests the electrons' masses of 12 semiconductors were 8% off HSE06's."}, "notes": ["A carrier's mass is the harmonic mean over directions.", "The distance to the next band is the least at one k-point, among the states within 0.1 eV of the edge.", "Coordinates of k are in the reciprocal axes of the conventional cell.", "The remaining notes are on the crystal's structure and ground state.", "The gap in r²SCAN is typically 20 to 30% too narrow, by our tests."], "values": {"electron_mass_mₑ": 1.6, "electron_masses_by_direction_mₑ": {"in the ab plane": 1.8, "along c": 1.3}, "electron_density_of_states_mass_mₑ": 2.5, "effective_density_of_conduction_states_at_300_K_per_cm3": 1e+20, "conduction_bottom_at": "zone-boundary point k = (0, 0, 1.5)", "distance_to_the_next_conduction_band_eV": 0.0, "hole_mass_mₑ": 4.1, "hole_masses_by_direction_mₑ": {"in the ab plane": 7.5, "along c": 2.2}, "hole_density_of_states_mass_mₑ": 4.3, "effective_density_of_valence_states_at_300_K_per_cm3": 2.3e+20, "valence_top_at": "zone-boundary point k = (0, 0, 1.5)", "distance_to_the_next_valence_band_eV": 0.24}, "structure": {"cell": {"a": 6.434, "c": 8.211}, "sites": [["Cs", "3a", 0, 0, 0], ["Cl", "3a", 0, 0, 0.4644], ["O", "9b", 0.1241, 0.8759, 0.3953]], "relaxed_in": "r²SCAN", "starting_structure": "a measured one from the Crystallography Open Database"}, "ground_state": {"method": "r²SCAN", "program": "dft", "energy_above_hull_meV_per_atom": 90, "magnetic_order": "none"}, "notes_on_the_results": {"notes": ["Two bands meet at the conduction bottom."]}, "run_times": {"this_property": ["r²SCAN single point with band energies, 5 runs (5 atoms, 108 k-points): from 6 s (bands at 49 k-points) to 18 s (bands at 218 k-points) on 4 vCPUs (AMD EPYC), summing to 65 s.", "BoltzTraP2, band interpolation and Boltzmann transport (5 atoms, 4 bands, 328 irreducible k-points): 6 s on 4 vCPUs (AMD EPYC).", "Together these used 4.7 vCPU-minutes."]}}